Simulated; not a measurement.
{"formula": "NaZn2InTe4", "space_group": "I-42m", "property": "band gap", "method": {"name": "HSE06, without phonons or spin–orbit coupling, but for the values that name the coupling", "program": "dft", "known_error": "In our tests on 150 semiconductors to which it gave 1 to 4 eV, HSE06 missed the measured gap by 0.3 eV on average, and was up to about 1 eV too narrow in ionic ones."}, "notes": ["The change that spin–orbit coupling makes to the gap is from HSE06 made self-consistent with it.", "In our tests on 16 gaps under 4 eV, HSE06 with the coupling was 0.2 eV narrower than measured on average, and it can be 1 eV narrower in an ionic crystal."], "structure": {"cell": {"a": 6.377, "c": 12.741}, "sites": [["Na", "2a", 0, 0, 0], ["Zn", "4d", 0, 0.5, 0.25], ["In", "2b", 0, 0, 0.5], ["Te", "8i", 0.2413, 0.2413, 0.3617]], "relaxed_in": "r²SCAN+rVV10", "starting_structure": "a calculated one, made by putting other elements into a structure from the Materials Project or the Crystallography Open Database and relaxing it with the learned potential PET-OMat"}, "values": {"band_gap_eV": 1.92, "gap_type": "direct", "valence_top_at": "Γ", "conduction_bottom_at": "Γ", "least_direct_gap_eV": 1.92, "band_gap_with_spin_orbit_eV": 1.62, "least_direct_gap_with_spin_orbit_eV": 1.62}, "ground_state": {"method": "r²SCAN+rVV10", "program": "dft", "energy_above_hull_meV_per_atom": 59, "band_gap_eV": 1.48, "band_gap_with_spin_orbit_eV": 1.22, "magnetic_order": "none"}, "run_times": {"this_property": ["HSE06 single point with band energies (8 atoms, 75 k-points, bands at 3 k-points): 48 s on 16 vCPUs (AMD EPYC).", "HSE06 single point (8 atoms, 16 k-points): 13 s on 16 vCPUs (Intel Xeon Platinum 8259CL).", "HSE06+SOC single point (8 atoms, 16 k-points): 52 s on 16 vCPUs (AMD EPYC).", "Together these used 30 vCPU-minutes."]}}